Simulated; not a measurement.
{"formula": "Lu2CuO4", "space_group": "I4/mmm", "property": "magnetic ground state among collinear orders", "method": {"name": "r²SCAN", "program": "dft", "known_error": "On insulators without a U in our tests, it told rightly whether a magnet has a net moment or is an antiferromagnet in 124 of 135, missed measured ordered moments by 0.4 μB on average, and gave an order to 9 of 22 that really have none. Its competing phases and elements may have used one too. Put on one zero, their energies agreed within 0.13 meV per atom in nine of ten, but about one magnetic run in fifty ended in another state."}, "notes": ["The moments are spins alone, and a site's is that within a sphere whose radius is about 0.4 of its atom's shortest bond."], "caution": "Some of these results are doubtful; see the notes after them.", "values": {"magnetic_order": "antiferromagnetic", "kind_of_order_is_decided_in_this_method": true, "net_moment_μB_per_formula_unit": 0.0, "site_moments_μB": {"Cu": [0.48, -0.48]}, "list_of_orders": [{"order": "the ground state's order (spins opposed in all of the Cu–Cu pairs at 3.80 Å)", "energy_meV_per_magnetic_atom": -43}, {"order": "parallel spins (0.1 μB on Cu)", "energy_meV_per_magnetic_atom": 0}]}, "structure": {"cell": {"a": 3.799, "c": 11.359}, "sites": [["Lu", "4e", 0, 0, 0.3481], ["Cu", "2a", 0, 0, 0], ["O", "4c", 0, 0.5, 0], ["O", "4d", 0, 0.5, 0.25]], "relaxed_in": "r²SCAN", "starting_structure": "a calculated one from the Alexandria database"}, "ground_state": {"method": "r²SCAN", "program": "dft", "energy_above_hull_meV_per_atom": 78}, "notes_on_the_results": {"notes": ["By their coarse meshes of k-points, the list's energies can be several meV off.", "Spins are opposed in all of the Cu–Cu pairs at 3.80 Å and in none at 5.37 Å. The spins form alternating (110) layers, 2.7 Å apart. The pairs that O bridges at over 140° are Cu–O–Cu at 3.80 Å (180°), all opposed.", "This is the lowest state found from seven collinear starts. The list's distances and energies, per Cu, are from rougher runs with fewer k-points, on the structure relaxed from parallel spins. With the two compared states relaxed and with the full k-points, this state lies 51 meV per Cu below the state without moments. In the list, the state at 0 is a metal.", "Without a U, the gap in r²SCAN of a compound with moments on an open d shell can be several times too narrow."]}}